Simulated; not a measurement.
{"formula": "Rb2TlAlSb2", "space_group": "Ibam", "property": "electric field gradients and quadrupole couplings", "method": {"name": "r²SCAN+rVV10", "program": "dft", "known_error": "In our tests on 74 crystals, 83 quadrupole couplings of various elements lay typically 10% from the measured ones, and within 25% four times in five, though small ones can be far off."}, "notes": ["The gradients are for atoms at rest. Vzz is the tensor's principal value of largest size. A coupling is the size of eQVzz/h, for the isotope's tabulated quadrupole moment Q (Stone, IAEA, INDC(NDS)-0833, 2021).", "Spin–orbit coupling is left out, which can move the gradients at and beside Tl and Sb. In our tests it moved some heavy elements' by next to nothing, and Bi's in Bi₂Se₃ by over half.", "We haven't compared a gradient at Tl with measurement, so the known error doesn't cover it."], "caution": "The crystal's structure or ground state is in some doubt; see the notes after the results.", "values": {"sites": {"Rb": {"Vzz_1e21_V_per_m2": -1.96, "asymmetry": 0.19, "isotope": "87Rb", "quadrupole_coupling_size_MHz": 6.33, "highest_NQR_line_MHz": 3.18}, "Tl": {"Vzz_1e21_V_per_m2": 6.18, "asymmetry": 0.59}, "Al": {"Vzz_1e21_V_per_m2": -0.37, "asymmetry": 0.36, "isotope": "27Al", "quadrupole_coupling_size_MHz": 1.33, "highest_NQR_line_MHz": 0.389}, "Sb": {"Vzz_1e21_V_per_m2": 8.17, "asymmetry": 0.42, "Vzz_axis": "along c", "isotope": "121Sb", "quadrupole_coupling_size_MHz": 107, "highest_NQR_line_MHz": 31.2}}}, "structure": {"cell": {"a": 7.584, "b": 16.089, "c": 7.044}, "sites": [["Rb", "8j", 0.2184, 0.168, 0], ["Tl", "4a", 0, 0, 0.25], ["Al", "4b", 0.5, 0, 0.25], ["Sb", "8j", 0.1842, 0.4011, 0]], "relaxed_in": "r²SCAN+rVV10", "starting_structure": "a calculated one from the Alexandria database"}, "ground_state": {"method": "r²SCAN+rVV10", "program": "dft", "energy_above_hull_meV_per_atom": 30, "magnetic_order": "none"}, "notes_on_the_results": {"notes": ["By Löwdin's projections, Sb's p orbital along the axis of Vzz holds 1.21 electrons, and the two across it 1.36 each on average. These counts move charge from anions to cations, so they compare only between sites with like neighbours, and to about 0.03 electron. In our tests an imbalance of under 0.2 electron followed the gradient poorly.", "The remaining notes are on the crystal's structure and ground state.", "In r²SCAN+rVV10, a gap as narrow as this crystal's is often half the real one, or less."]}, "run_times": {"this_property": ["r²SCAN+rVV10 single point with electric field gradients (12 atoms, 96 k-points): 16 s on 4 vCPUs (AMD EPYC).", "r²SCAN+rVV10 single point (12 atoms, 96 k-points): 57 s on 4 vCPUs (Intel Xeon).", "Together these used 4.9 vCPU-minutes."]}}